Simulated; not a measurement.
{"formula": "Mo17O47", "space_group": "P1", "property": "orbital make-up of the electronic states", "method": {"name": "r²SCAN+U (U = 2.7 eV on Mo), with Löwdin's projections of the states", "program": "our DFT code", "known_error": "In our tests on eleven compounds of Cr to Ni, VASP's U, which acts on other orbitals than our DFT code's, gave the d states 1 to 9 points more of the valence edge, in one made the lowest empty state another band's, and moved the d states' centre up by up to 0.4 eV and the anion's p down by up to 0.6 in the five where those were compared, while another choice of orbitals often changes a share by 10 to 60% of itself."}, "notes": ["Our DFT code projects the states on free atoms' orbitals, made orthogonal by Löwdin's method, and our own script averages over energy, so counts and shares are approximate.", "A shell's centre is the mean energy of the middle 80% of its filled states, over all its element's atoms, and its marks are the means around their 10% and 90% points. Its count includes its share of the bonds, so a formally empty shell has one too.", "What a shell has below the lowest energy that is counted, as in the 2s bands of N, O and F, is left out, so its count can be short.", "Energies are from the Fermi level, and states are counted down to −12 eV. A shell may have gaps between its marks, so its centre is a mean and needn't be a level. Weight in a distant band can pull a mark far out, and the centre too.", "The U lowers the filled states of the shell that it acts on and raises the empty ones, so these figures depend on its size.", "Densities of states are of both spins, and are converged to about 5%, except beside narrow peaks and in dips. Those at the Fermi level are averaged over about 0.1 eV, so beside a steep edge they take in its tail.", "The rest of the states lies in shells that aren't named, such as most elements' outer s, or in no orbital, as between the atoms. Most metals' empty p shells aren't projected on, so their neighbours' counts and shares take in part of that weight.", "The remaining notes are on the crystal's structure and ground state.", "r²SCAN+U can choose the wrong magnetic order, or give one to a crystal that really has none."], "caution": "The crystal's structure or ground state is in some doubt; see the notes after the results.", "structure": {"cell": {"a": 3.861, "b": 12.322, "c": 18.798, "alpha": 77.41, "beta": 90, "gamma": 90.04}, "sites": [["Mo", "1a", 0, 0, 0], ["Mo", "1a", 0.0071, 0.2537, 0.3223], ["Mo", "1a", 0.0075, 0.6899, 0.391], ["Mo", "1a", 0.0544, 0.1649, 0.1445], ["Mo", "1a", 0.0599, 0.7785, 0.5689], ["Mo", "1a", 0.06, 0.7301, 0.0728], ["Mo", "1a", 0.0898, 0.2123, 0.6415], ["Mo", "1a", 0.1092, 0.861, 0.2069], ["Mo", "1a", 0.1019, 0.1891, 0.8173], ["Mo", "1a", 0.1294, 0.4758, 0.8559], ["Mo", "1a", 0.117, 0.5483, 0.2325], ["Mo", "1a", 0.1219, 0.3952, 0.4808], ["Mo", "1a", 0.9844, 0.468, 0.05], ["Mo", "1a", 0.9785, 0.7475, 0.9013], ["Mo", "1a", 0.9831, 0.0827, 0.5075], ["Mo", "1a", 0.9867, 0.4743, 0.6626], ["Mo", "1a", 0.9872, 0.9393, 0.715], ["O", "1a", 0.0372, 0.1361, 0.408], ["O", "1a", 0.0408, 0.3328, 0.1049], ["O", "1a", 0.0446, 0.1083, 0.0481], ["O", "1a", 0.0395, 0.6419, 0.9949], ["O", "1a", 0.0409, 0.8332, 0.6642], ["O", "1a", 0.0386, 0.6094, 0.6072], ["O", "1a", 0.0402, 0.8661, 0.8071], ["O", "1a", 0.0416, 0.0622, 0.6183], ["O", "1a", 0.0476, 0.1893, 0.2482], ["O", "1a", 0.0468, 0.2967, 0.7177], ["O", "1a", 0.0411, 0.9375, 0.5192], ["O", "1a", 0.06, 0.6271, 0.8536], ["O", "1a", 0.0489, 0.4391, 0.9611], ["O", "1a", 0.0488, 0.8438, 0.9758], ["O", "1a", 0.0566, 0.0064, 0.1945], ["O", "1a", 0.0501, 0.0736, 0.9013], ["O", "1a", 0.0526, 0.5041, 0.7508], ["O", "1a", 0.0547, 0.7128, 0.1823], ["O", "1a", 0.0479, 0.7535, 0.4657], ["O", "1a", 0.0505, 0.3997, 0.2557], ["O", "1a", 0.0527, 0.8073, 0.3065], ["O", "1a", 0.0547, 0.098, 0.7384], ["O", "1a", 0.0628, 0.3555, 0.397], ["O", "1a", 0.0529, 0.2311, 0.5317], ["O", "1a", 0.0536, 0.5616, 0.1225], ["O", "1a", 0.0596, 0.5875, 0.3164], ["O", "1a", 0.0534, 0.8843, 0.0947], ["O", "1a", 0.0605, 0.3805, 0.5908], ["O", "1a", 0.0553, 0.5431, 0.4578], ["O", "1a", 0.0619, 0.3073, 0.8554], ["O", "1a", 0.5365, 0.4806, 0.0492], ["O", "1a", 0.5343, 0.7595, 0.8967], ["O", "1a", 0.5335, 0.0889, 0.5096], ["O", "1a", 0.5388, 0.4609, 0.6636], ["O", "1a", 0.5386, 0.9533, 0.7115], ["O", "1a", 0.5463, 0.2591, 0.328], ["O", "1a", 0.545, 0.992, 0.998], ["O", "1a", 0.5503, 0.1667, 0.143], ["O", "1a", 0.5474, 0.6839, 0.3856], ["O", "1a", 0.549, 0.7765, 0.57], ["O", "1a", 0.5563, 0.1819, 0.8135], ["O", "1a", 0.5623, 0.8549, 0.2054], ["O", "1a", 0.5496, 0.7293, 0.0732], ["O", "1a", 0.5506, 0.2127, 0.6401], ["O", "1a", 0.5723, 0.4625, 0.8564], ["O", "1a", 0.5658, 0.5522, 0.225], ["O", "1a", 0.57, 0.3905, 0.4884]], "relaxed_in": "r²SCAN+U (U = 2.7 eV on Mo)", "starting_structure": "a guess, made by putting other elements into another crystal's structure, and relaxing or resizing it with learned potentials"}, "values": {"filled_shells": {"Mo 4d": {"electrons_per_atom": 3.4, "centre_eV": -5.95, "lower_mark_eV": -8.0, "upper_mark_eV": -2.5}, "O 2p": {"electrons_per_atom": 4.7, "centre_eV": -4.69, "lower_mark_eV": -7.4, "upper_mark_eV": -2.7}}, "states_at_the_fermi_level_per_eV_per_atom": 0.064, "mean_states_per_eV_per_atom_in_ranges_from_the_fermi_level": {"−1.5 to 0 eV": 0.082, "−0.3 to 0 eV": 0.065, "0 to 0.3 eV": 0.087, "0 to 1.5 eV": 0.32}, "shares_at_the_fermi_level_percent": {"Mo 4d": 66, "O 2p": 31, "the rest": 3}, "states_at_the_fermi_level_per_eV_per_atom_of_its_element": {"Mo 4d": 0.16, "O 2p": 0.027}}, "ground_state": {"method": "r²SCAN+U", "program": "our DFT code", "energy_above_hull_meV_per_atom": 8, "magnetic_order": "ferrimagnetic", "kind_of_order_is_decided_in_this_method": false}, "notes_on_the_results": {"notes": ["Within 1.5 eV of the Fermi level the density of states, per eV and atom and averaged over about 0.1 eV, is highest (0.64) at the upper end of that range. Within 1.5 eV of the Fermi level it is lowest (0.039) at −1.15 eV.", "The remaining notes are on the crystal's structure and ground state.", "The magnetic order is undecided, since the lowest states are too close to rank with confidence.", "The electrons with a U may settle in several states, and this is the lowest that a search found in this cell.", "The ground state's Fermi level lies about 1.6 eV above a gap of about 0.3 eV, with 8 electrons between them for every 64 atoms.", "A U works against bonds between atoms of Mo or W, and favours moments in their place. In this crystal, atoms of Mo or W have moments, and their polyhedra share edges or faces. Not all such neighbours really bond. But if these do, their moments, their couplings and the gap may be false, and a form with shorter bonds may be more stable. An oxide may also seem much more stable than it is: of 36 with such moments, the U lowered the energy above the hull in 28, and by over 100 meV per atom in 11.", "The crystal comes out as a metal with its U, which suits insulators: a U favours moments, and an order of charges or orbitals that would open a gap can be missed."]}, "run_times": {"this_property": ["Our DFT code, r²SCAN+U single point with density of states, 2 runs (64 atoms, 408-point k-mesh for the density of states, spin-polarised): 31 min (210 k-points) and 42 min (81 k-points) on 32 vCPUs."]}}